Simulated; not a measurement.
{"formula": "MgRh3Sn2", "space_group": "Cmmm", "property": "Mössbauer parameters", "of": {"nucleus": "119Sn"}, "method": {"name": "r²SCAN", "program": "dft", "known_error": "In our tests its isomer shifts missed 27 measured ones by 0.12 mm/s on average, and its splittings were typically a quarter off, and too large for tin(II)."}, "notes": ["The parameters are for atoms at rest. Velocities are for the γ ray of 23.87 keV. The splitting has the sign of eQVzz, for the excited level's tabulated quadrupole moment Q of −132 mb (Stone, IAEA, INDC(NDS)-0833, 2021).", "The isomer shift is against CaSnO₃ or SnO₂, from the density at the nucleus by a straight line that is fitted to the measured shifts of 27 sites. How well it ranks similar crystals hasn't been tested.", "Spin–orbit coupling is left out, which can move the gradients at and beside Sn. In our tests it moved some heavy elements' by next to nothing, and Bi's in Bi₂Se₃ by over half."], "structure": {"cell": {"a": 4.301, "b": 12.975, "c": 3.454}, "sites": [["Mg", "2a", 0, 0, 0], ["Rh", "2c", 0.5, 0, 0.5], ["Rh", "4j", 0, 0.1722, 0.5], ["Sn", "4i", 0, 0.3403, 0]], "relaxed_in": "r²SCAN", "starting_structure": "a calculated one from the Alexandria database"}, "values": {"sites": {"Sn": {"isomer_shift_mm_per_s": 1.32, "quadrupole_splitting_mm_per_s": 0.19, "Vzz_1e21_V_per_m2": -2.33, "asymmetry": 0.05, "Vzz_axis": "along c"}}}, "ground_state": {"method": "r²SCAN", "program": "dft", "energy_above_hull_meV_per_atom": 68, "magnetic_order": "none"}, "notes_on_the_results": {"notes": ["By Löwdin's projections, Sn's valence shell holds 1.30 s and 2.80 p electrons, of which the p orbital along the axis of Vzz holds 0.92 electrons, and the two across it 0.94 each on average. These counts move charge from anions to cations, so they compare only between sites with like neighbours, and to about 0.03 electron. In our tests an imbalance of under 0.2 electron followed the gradient poorly. In a few test crystals an s electron was worth about +3.6 mm/s of shift, and a p electron −0.4."]}, "run_times": {"this_property": ["r²SCAN single point with electric field gradients (6 atoms, 4,200 k-points): 18 s on 16 vCPUs (AMD EPYC).", "r²SCAN single point with electric field gradients (6 atoms, 1,920 k-points): 30 s on 4 vCPUs (AMD EPYC).", "r²SCAN single point (6 atoms, 864 k-points): 23 s on 4 vCPUs (AMD EPYC).", "Together these used 8.3 vCPU-minutes."]}}